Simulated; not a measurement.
{"formula": "K2AgAsO4", "space_group": "I-4", "property": "band gap", "method": {"name": "HSE06, without phonons or spin–orbit coupling, but for the values that name the coupling", "program": "dft", "known_error": "In our tests on 80 compounds of Cu or Ag, HSE06 missed the measured gap by 0.35 eV on average, and was usually too narrow."}, "notes": ["Coordinates of k are in the reciprocal axes of the conventional cell."], "values": {"band_gap_eV": 3.28, "gap_type": "indirect", "valence_top_at": "zone-boundary point k = (0, 0, 1)", "conduction_bottom_at": "Γ", "least_direct_gap_eV": 3.49, "least_direct_gap_at": "Γ", "band_gap_with_spin_orbit_eV": 3.25}, "structure": {"cell": {"a": 6.193, "c": 7.022}, "sites": [["K", "2a", 0, 0, 0], ["K", "2c", 0, 0.5, 0.25], ["Ag", "2b", 0, 0, 0.5], ["As", "2d", 0, 0.5, 0.75], ["O", "8g", 0.1414, 0.3232, 0.6129]], "relaxed_in": "r²SCAN", "starting_structure": "a calculated one from the Alexandria database"}, "ground_state": {"method": "r²SCAN", "program": "dft", "energy_above_hull_meV_per_atom": 23, "band_gap_eV": 2.09, "magnetic_order": "none"}, "notes_on_the_results": {"notes": ["The gap with spin–orbit coupling is HSE06's, less the 0.03 eV that the coupling takes from the gap in r²SCAN on this structure."]}, "run_times": {"this_property": ["HSE06 single point (8 atoms, 4×4×4 k-mesh): 10 s on 16 vCPUs (Intel Xeon).", "r²SCAN+SOC single point with band energies (8 atoms, 4×4×4 k-mesh, with a search for the band edges over many further k-points): 21 s on 16 vCPUs (Intel Xeon).", "Together these used 8.3 vCPU-minutes.", "Of these, the runs added for a study of the band edges with spin–orbit coupling (methods run: r²SCAN+SOC) used 5.6 vCPU-minutes.", "A calculation may also rest on runs that weren't added for it."]}}